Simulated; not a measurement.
{"formula": "MgAu2Zn", "space_group": "P6_3/mmc", "property": "relaxed structure and formation energy", "method": {"name": "r²SCAN", "program": "our DFT code", "known_error": "On alloys and other crystals with few anions or none in our tests, it missed measured formation enthalpies by 0.05 eV per atom and volumes by 1.5% on average. Its competing phases and elements may have used any of our builds. Put on one zero, their energies agreed within 0.13 meV per atom in nine of ten, but about one magnetic run in fifty ended in another state."}, "notes": ["A learned potential took the relaxation's first steps, and DFT finished it. No distortion of lower symmetry was looked for, except any that an order of spins or orbitals brings, so the crystal may be unstable against one.", "The values with spin–orbit coupling rest on a further run, with no atom moved. All the others leave it out. In our tests on six compounds, our DFT code and VASP differed by 0.01 eV per atom on average in the coupling's effect on the formation energy.", "The hull is built from a list of measured and predicted phases of these elements, in the same method. Most of those were relaxed by a learned potential and then loosely by DFT, which in a few left the potential's cell as it was.", "In our tests the cohesive energies of 22 transition metals missed by 0.4 eV per atom on average, and a compound carries its elements' errors in proportion.", "The states at the Fermi level are averaged over about 0.1 eV.", "The formation energy is relative to hcp Mg, fcc Au and hcp Zn."], "values": {"formation_energy_eV_per_atom": -0.432, "energy_above_hull_meV_per_atom": 0, "cohesive_energy_eV_per_atom": 2.94, "band_gap_eV": 0.0, "states_at_fermi_level_per_eV_per_atom": 0.34, "unenhanced_sommerfeld_coefficient_mJ_per_K2_per_mol_of_atoms": 0.81, "density_g_per_cm3": 11.25, "volume_Å3_per_atom": 17.85, "magnetic_order": "none", "formation_energy_with_spin_orbit_eV_per_atom": -0.45, "band_gap_with_spin_orbit_eV": 0.0, "states_at_fermi_level_with_spin_orbit_per_eV_per_atom": 0.34, "dimensions_of_bonding": 3, "is_polar": false, "nearest_neighbours_Å": {"Au–Zn": 2.64, "Mg–Au": 2.88}, "neighbours": {"Mg": "8 Au (6 at 2.88 and 2 at 2.91 Å) and 6 Zn at 3.32 Å", "Au": "3 Zn at 2.64 Å, 4 Au (1 at 2.77 and 3 at 2.95 Å) and 4 Mg (3 at 2.88 and 1 at 2.91 Å)", "Zn": "6 Au at 2.64 Å and 6 Mg at 3.32 Å"}, "lowest_mixture_of_other_formulas": [{"formula": "Mg2Au3Zn", "space_group": "P4/mmm", "share_of_atoms": 0.75, "formation_energy_eV_per_atom": -0.487, "structure_is_from": "Alexandria"}, {"formula": "AuZn", "space_group": "P2_13", "share_of_atoms": 0.25, "formation_energy_eV_per_atom": -0.232, "structure_is_by_analogy": true}], "energy_above_that_mixture_meV_per_atom": -9}, "structure": {"cell": {"a": 4.378, "c": 8.602}, "sites": [["Mg", "2c", "1/3", "2/3", 0.25], ["Au", "4f", "1/3", "2/3", 0.5888], ["Zn", "2a", 0, 0, 0]], "relaxed_in": "r²SCAN", "before_relaxation": {"source": "a calculated one from the Open Quantum Materials Database", "space_group": "P6_3/mmc", "cell": {"a": 4.441, "c": 8.642}, "sites": [["Mg", "2c", "1/3", "2/3", 0.25], ["Au", "4f", "1/3", "2/3", 0.5887], ["Zn", "2a", 0, 0, 0]]}}, "notes_on_the_results": {"notes": ["The AuZn in the mixture lies 10 meV per atom below a measured form, which is in space group Pm-3m (COD 1510322).", "Another structure of this formula, one from the Materials Project in space group Fm-3m, lies 5 meV per atom above the crystal, which counts as a tie, and its volume is about 8% smaller.", "The relaxed crystal is itself among the listed phases, one from OQMD.", "No lower state came from starting with parallel spins."]}, "run_times": {"relaxation_and_ground_state": ["The learned potential PET-MAD, first guess at the structure, which DFT may not use (8 atoms): 15 s on 4 vCPUs (AMD EPYC).", "Our DFT code, r²SCAN single point, 5 runs (8 atoms): from 11 s (256 k-points, light settings) to 16 s (726 k-points) on 4 vCPUs (Intel Xeon), summing to 68 s.", "Our DFT code, r²SCAN relaxation (8 atoms, 405 k-points, 5 steps): 25 s on 4 vCPUs (Intel Xeon).", "Our DFT code, r²SCAN relaxation (8 atoms, 726 k-points, 4 steps): 10 s on 16 vCPUs (Intel Xeon).", "Our DFT code, r²SCAN single point with band energies (8 atoms, 405 k-points, bands at 147 k-points): 14 s on 4 vCPUs (AMD EPYC).", "Our DFT code, r²SCAN single point with density of states (8 atoms, 196 k-points, 1,568-point k-mesh for the density of states): 17 s on 4 vCPUs (Intel Xeon).", "Our DFT code, r²SCAN+SOC single point with density of states (8 atoms, 196 k-points, 1,568-point k-mesh for the density of states): 33 s on 16 vCPUs (Intel Xeon).", "Together these used 21 vCPU-minutes."]}}